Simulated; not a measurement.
{"formula": "CoRuAsO6", "space_group": "P-31c", "property": "electric field gradients and quadrupole couplings", "method": {"name": "r²SCAN+U (U = 2.3 eV on Co)", "program": "dft", "known_error": "In our tests on 74 crystals, none a known magnet or with a U, 83 quadrupole couplings lay typically 10% from the measured ones, but small ones can be far off, and in four salts with nearly degenerate d orbitals Fe's Mössbauer splittings were mostly 1.6 to 3 times too large."}, "notes": ["The gradients are for atoms at rest. Vzz is the tensor's principal value of largest size. A coupling is the size of eQVzz/h, for the isotope's tabulated quadrupole moment Q (Stone, IAEA, INDC(NDS)-0833, 2021).", "The gradients are those of the magnetic state, whose order, uneven filling of the orbitals or slight distortion can give a site a gradient or an asymmetry that the structure's symmetry forbids. Where it makes a site's atoms differ, the largest is given. An NQR line leaves out the hyperfine field of that order, which would split it.", "The remaining notes are on the crystal's structure and ground state.", "r²SCAN+U can choose the wrong magnetic order, or give one to a crystal that really has none."], "caution": "The crystal's structure or ground state is in some doubt; see the notes after the results.", "structure": {"cell": {"a": 4.949, "c": 8.8}, "sites": [["Co", "2b", 0, 0, 0], ["Ru", "2c", "1/3", "2/3", 0.25], ["As", "2d", "2/3", "1/3", 0.25], ["O", "12i", 0.0163, 0.3642, 0.6349]], "relaxed_in": "r²SCAN+U (U = 2.3 eV on Co)", "starting_structure": "a calculated one from the Alexandria database"}, "values": {"sites": {"Co": {"Vzz_1e21_V_per_m2": 8.77, "asymmetry": 0.31, "isotope": "59Co", "quadrupole_coupling_size_MHz": 89.0, "highest_NQR_line_MHz": 18.9}, "Ru": {"Vzz_1e21_V_per_m2": 3.44, "asymmetry": 0.1, "isotope": "101Ru", "quadrupole_coupling_size_MHz": 38.3, "highest_NQR_line_MHz": 11.5}, "As": {"Vzz_1e21_V_per_m2": 1.88, "asymmetry": 0.59, "Vzz_axis": "at 52° to its shortest bond (to O)", "isotope": "75As", "quadrupole_coupling_size_MHz": 14.1, "highest_NQR_line_MHz": 7.46}, "O": {"Vzz_1e21_V_per_m2": -9.11, "asymmetry": 0.56, "isotope": "17O", "quadrupole_coupling_size_MHz": 5.64, "highest_NQR_line_MHz": 1.6}}}, "ground_state": {"method": "r²SCAN+U", "program": "dft", "energy_above_hull_meV_per_atom": 32, "magnetic_order": "antiferromagnetic", "kind_of_order_is_decided_in_this_method": false}, "notes_on_the_results": {"notes": ["By Löwdin's projections, As's p orbital along the axis of Vzz holds 0.65 electrons, and the two across it 0.67 each on average. These counts move charge from anions to cations, so they compare only between sites with like neighbours, and to about 0.03 electron. In our tests an imbalance of under 0.2 electron followed the gradient poorly.", "The remaining notes are on the crystal's structure and ground state.", "The magnetic order is undecided, since the states that were compared may fill their orbitals differently.", "In its magnetic order, a distortion strains the crystal by up to 0.2%, which is averaged out in the structure that is given.", "The electrons with a U may settle in several states, and this is the lowest that a search found in this cell.", "The crystal has moments on Ru, which has no U, and in our tests on such compounds the gap in r²SCAN+U was typically a third of HSE06's.", "The ground state leaves out spin–orbit coupling, which is strong on Ru, and can change or remove the moments, and with them the order and any gap."]}, "run_times": {"this_property": ["r²SCAN+U single point with electric field gradients (36 atoms, 108 k-points, spin-polarised): 1.7 min on 16 vCPUs (AMD EPYC).", "r²SCAN+U single point (36 atoms, 108 k-points, spin-polarised): 2.4 min on 16 vCPUs (AMD EPYC).", "Together these used 66 vCPU-minutes."]}}